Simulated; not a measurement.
{"material": "amorphous SiO₂/largely crystalline HfO₂ with an oxide layer of 50% Ag and 50% V", "family": "dipole layers between amorphous silica and largely crystalline hafnia", "design": {"dopant": "Ag", "codopant": "V", "share": 50}, "added_cations_1e14_per_cm2": {"Ag": 3.63, "V": 3.63}, "method": "Learned potentials made this structure. NEP89 quenched the two films, and PET-MAD relaxed them, and then, with every mass set to 25 u, melted the middle of the stack at 5000 K, held it at 3200 K for 4.5 ps, cooled it to 1400 K in 9 ps and then to 100 K, and relaxed it. r²SCAN at 500 eV (PAW, Γ point, dipole correction) then relaxed it for up to 12 steps, towards 0.12 eV/Å. Atoms tagged 0 stayed where the potentials put them, and those tagged 2 moved as one body. The undoped stacks' and crystalline oxides' values were calculated beforehand in the DFT code, with the same PAW files. A threshold shift is the vacuum step of a blank, which is the same stack with a layer of HfO₂, less this stack's.", "check_against_measurements": "This method missed its check: for six elements, differences between mean shifts were 0.32 V off, where 0.25 was allowed and predicting no change gives 0.44. That supports a large change's direction, and not its size. The other quantities are unchecked. No measured shift was compared for Ag. No measured shift was compared for V.", "limits": "There is no silicon channel, gate metal or fixed charge, and the layer was put at the interface by hand. The potentials have no explicit long-range electrostatics. PET-MAD's energies favour large dipoles more than r²SCAN's do, so it probably exaggerates differences between layers. The slab's free faces can set its gap. The melt's height is fixed by an assumed volume for each oxide, which the added thickness mostly repeats.", "note": "This is one small glass. Its step scatters from glass to glass by 0.6 to 1.2 V, depending on the layer, so only the mean of many is a prediction. A state's shares are as the DFT code divides it among the atoms, and another division would give other shares.", "zero_of_the_shifts": "The blank only adds HfO₂ to HfO₂, which should shift nothing, yet its vacuum step lies 0.26 ± 0.05 V from that of the stack with no layer, for an unknown cause. So the zero of these shifts is unsure by about that much, and those from the blank were mostly more negative than the measured ones.", "threshold_shift_of_all_cells_V": {"mean": -0.588, "standard_error": 0.077, "cells": 123, "mean_from_the_stack_with_no_layer": -0.32}, "r2SCAN": {"vacuum_step_hafnia_less_silica_eV": -1.093, "slab_gap_eV": 1.135, "highest_filled_state_shares": {"Si": 0.01, "O": 0.35, "Hf": 0.02, "Ag": 0.58, "V": 0.04}, "lowest_empty_state_shares": {"Si": 0.0, "O": 0.21, "Hf": 0.03, "Ag": 0.0, "V": 0.76}, "threshold_shift_V": -0.433, "largest_force_left_eV_per_angstrom": 1.31, "dopants": {"Ag": {"effective_coordination_number": 3.52, "oxygen_bond_angstrom": 2.35, "share_of_its_oxygens_on_Si": 0.5, "share_of_its_oxygens_on_Hf": 0.29}, "V": {"effective_coordination_number": 3.68, "oxygen_bond_angstrom": 1.718, "share_of_its_oxygens_on_Si": 0.06, "share_of_its_oxygens_on_Hf": 0.69}}, "Si_O_Si_bridges": 46, "oxygens_on_one_Si": 4, "O_O_bonds": 0}, "structure_from_the_learned_potentials": {"cell_angstrom": [10.5, 10.5, 30.0], "elements": "Si Si O O Si O Si O Si Si O O O O O O Si O O Si O O Si O O O O O Si O O O O Si O O Si Si O O Si O Si Si O O Si Si O O O O O O Si O O O O O O O Si O O Si O Si Si O O Si O O O Hf Hf O Hf Hf O Hf Hf O O O O O O Hf O O O O O O O O O Hf Hf O O O Hf Hf O O O Hf O O O O Hf O Hf O O Hf Hf O Hf Hf Hf Hf O O O O O Hf O Hf O O O O O Hf O O O Hf Ag Ag O O O O O O V O O O Ag O V Ag O O V V", "tags": "10101111000111100010000110110000000110011110001110101001110001100001000111221222111212212211122122212112111212222121112212112121112222112121112211111111111111111111", "positions_angstrom": [[0.838, 4.274, 12.129], [3.743, 7.962, 6.506], [9.549, 8.041, 13.081], [6.683, 7.696, 8.401], [9.204, 6.609, 12.333], [1.203, 7.786, 9.85], [6.299, 9.614, 11.798], [2.725, 5.63, 9.563], [7.82, 4.75, 7.559], [2.595, 2.684, 7.836], [5.491, 1.182, 6.672], [3.037, 1.641, 14.974], [3.489, 8.697, 14.591], [5.623, 2.612, 15.354], [6.577, 9.436, 10.156], [7.615, 5.301, 9.078], [2.109, 6.927, 8.816], [10.08, 1.79, 8.672], [6.088, 6.665, 10.784], [6.416, 6.373, 9.286], [4.412, 10.348, 8.634], [3.906, 3.559, 8.155], [4.159, 0.345, 7.098], [7.729, 9.956, 12.461], [5.777, 8.29, 12.641], [9.396, 4.462, 7.396], [4.314, 2.988, 13.072], [5.213, 0.346, 11.362], [6.806, 7.455, 6.789], [1.114, 6.364, 7.684], [6.284, 1.548, 9.169], [2.072, 2.208, 9.272], [2.573, 7.153, 5.654], [4.028, 4.717, 9.276], [5.128, 5.672, 8.623], [0.481, 3.827, 10.574], [10.089, 8.088, 9.934], [6.64, 1.864, 7.604], [7.368, 5.939, 6.534], [2.405, 4.721, 12.345], [10.086, 1.74, 12.528], [10.31, 5.451, 12.624], [9.309, 9.529, 12.419], [9.496, 8.738, 6.861], [3.752, 9.564, 6.206], [1.523, 3.654, 7.162], [4.536, 1.961, 14.39], [0.566, 2.325, 9.869], [4.471, 4.119, 10.736], [0.493, 5.216, 5.466], [7.652, 6.253, 12.779], [6.892, 3.44, 7.326], [0.632, 2.923, 13.063], [9.544, 8.254, 8.422], [1.056, 6.641, 6.092], [9.301, 6.89, 10.72], [9.81, 9.383, 10.866], [0.247, 1.348, 11.084], [3.296, 7.754, 8.07], [2.926, 1.389, 6.945], [8.011, 1.134, 7.206], [10.064, 0.236, 13.202], [4.013, 4.371, 12.315], [10.473, 7.84, 5.909], [5.292, 7.533, 6.174], [9.605, 1.288, 7.178], [10.063, 10.273, 6.796], [5.56, 0.161, 9.746], [0.107, 3.94, 6.458], [7.954, 8.522, 6.319], [10.096, 2.412, 6.07], [6.114, 6.684, 12.38], [4.331, 9.069, 18.717], [0.099, 0.555, 16.105], [1.923, 4.127, 22.717], [8.643, 0.626, 24.099], [2.34, 0.63, 16.639], [4.641, 7.631, 22.523], [3.396, 0.628, 24.108], [6.057, 2.377, 22.998], [8.625, 9.151, 20.237], [2.182, 8.982, 19.177], [1.702, 2.362, 19.266], [9.894, 4.13, 22.512], [3.247, 2.196, 20.584], [9.892, 0.628, 22.516], [4.692, 2.381, 24.475], [5.889, 9.473, 20.912], [4.642, 0.631, 22.52], [0.81, 5.878, 22.998], [8.073, 1.427, 19.955], [7.715, 4.683, 17.473], [8.415, 2.075, 17.286], [9.891, 7.629, 22.513], [1.922, 7.63, 22.718], [0.676, 7.443, 18.885], [9.94, 2.38, 24.473], [7.5, 9.379, 24.522], [7.5, 5.874, 24.527], [6.071, 9.398, 17.698], [6.057, 9.378, 23.0], [0.274, 2.491, 20.766], [3.33, 9.348, 20.872], [2.249, 2.378, 24.534], [6.889, 5.635, 19.062], [6.945, 2.464, 18.757], [2.53, 4.32, 19.562], [2.25, 9.378, 24.533], [0.691, 9.37, 20.762], [3.394, 7.628, 24.11], [7.172, 0.628, 22.707], [4.642, 4.135, 22.523], [1.922, 0.628, 22.72], [6.296, 7.556, 18.74], [0.809, 2.377, 23.002], [5.704, 2.348, 20.811], [9.877, 7.665, 20.418], [5.569, 5.85, 20.768], [9.941, 9.374, 24.473], [8.646, 7.624, 24.099], [9.53, 0.36, 20.48], [7.499, 2.375, 24.522], [4.477, 0.473, 20.292], [4.819, 7.863, 20.356], [0.808, 9.377, 23.001], [9.677, 4.329, 20.43], [7.172, 4.128, 22.708], [9.832, 4.125, 15.684], [5.484, 4.06, 18.785], [8.199, 9.925, 17.408], [7.169, 7.626, 22.715], [3.394, 4.128, 24.109], [9.941, 5.875, 24.47], [8.645, 4.125, 24.098], [2.088, 5.777, 17.324], [2.689, 0.553, 18.86], [4.692, 5.878, 24.484], [5.778, 0.778, 18.626], [2.249, 5.878, 24.529], [4.399, 3.902, 20.452], [3.041, 6.964, 19.567], [0.525, 5.838, 20.919], [4.694, 9.38, 24.479], [6.055, 5.875, 23.006], [1.386, 3.375, 15.318], [0.225, 8.212, 16.25], [9.516, 6.536, 16.757], [8.593, 6.196, 20.001], [5.107, 0.444, 13.92], [1.905, 2.454, 17.33], [1.835, 9.272, 17.209], [6.073, 8.684, 15.82], [4.763, 9.554, 15.019], [4.352, 10.395, 16.504], [10.492, 0.78, 18.719], [4.964, 5.625, 12.859], [6.826, 2.749, 11.291], [8.652, 2.434, 12.494], [1.775, 5.881, 18.867], [7.354, 2.652, 14.182], [0.034, 4.472, 18.571], [7.81, 3.915, 19.96], [9.426, 4.926, 17.048], [9.384, 0.669, 17.293]]}, "structure_after_r2SCAN": {"cell_angstrom": [10.5, 10.5, 30.0], "elements": "Si Si O O Si O Si O Si Si O O O O O O Si O O Si O O Si O O O O O Si O O O O Si O O Si Si O O Si O Si Si O O Si Si O O O O O O Si O O O O O O O Si O O Si O Si Si O O Si O O O Hf Hf O Hf Hf O Hf Hf O O O O O O Hf O O O O O O O O O Hf Hf O O O Hf Hf O O O Hf O O O O Hf O Hf O O Hf Hf O Hf Hf Hf Hf O O O O O Hf O Hf O O O O O Hf O O O Hf Ag Ag O O O O O O V O O O Ag O V Ag O O V V", "tags": "10101111000111100010000110110000000110011110001110101001110001100001000111221222111212212211122122212112111212222121112212112121112222112121112211111111111111111111", "positions_angstrom": [[0.848, 4.326, 12.1], [3.743, 7.962, 6.506], [9.604, 8.081, 13.055], [6.683, 7.696, 8.401], [9.214, 6.655, 12.33], [1.21, 7.787, 9.849], [6.385, 9.588, 11.718], [2.717, 5.626, 9.541], [7.82, 4.75, 7.559], [2.595, 2.684, 7.836], [5.491, 1.182, 6.672], [2.893, 2.235, 15.184], [3.121, 9.22, 14.823], [5.548, 3.088, 15.48], [6.616, 9.463, 10.086], [7.615, 5.301, 9.078], [2.109, 6.927, 8.816], [10.08, 1.79, 8.672], [6.134, 6.678, 10.786], [6.416, 6.373, 9.286], [4.412, 10.348, 8.634], [3.906, 3.559, 8.155], [4.159, 0.345, 7.098], [7.796, 9.969, 12.401], [5.829, 8.329, 12.603], [9.396, 4.462, 7.396], [4.282, 3.188, 13.14], [5.266, 0.317, 11.395], [6.806, 7.455, 6.789], [1.114, 6.364, 7.684], [6.284, 1.548, 9.169], [2.072, 2.208, 9.272], [2.573, 7.153, 5.654], [4.028, 4.717, 9.276], [5.128, 5.672, 8.623], [0.522, 3.878, 10.545], [10.104, 8.108, 9.928], [6.64, 1.864, 7.604], [7.368, 5.939, 6.534], [2.38, 4.858, 12.336], [10.068, 1.814, 12.606], [10.302, 5.48, 12.614], [9.392, 9.572, 12.398], [9.496, 8.738, 6.861], [3.752, 9.564, 6.206], [1.523, 3.654, 7.162], [4.414, 2.421, 14.606], [0.551, 2.354, 9.872], [4.425, 4.176, 10.752], [0.493, 5.216, 5.466], [7.672, 6.305, 12.812], [6.892, 3.44, 7.326], [0.684, 2.983, 13.051], [9.544, 8.254, 8.422], [1.056, 6.641, 6.092], [9.285, 6.934, 10.718], [9.888, 9.422, 10.847], [0.136, 1.449, 11.111], [3.296, 7.754, 8.07], [2.926, 1.389, 6.945], [8.011, 1.134, 7.206], [10.131, 0.268, 13.208], [3.986, 4.518, 12.292], [10.473, 7.84, 5.909], [5.292, 7.533, 6.174], [9.605, 1.288, 7.178], [10.063, 10.273, 6.796], [5.573, 0.193, 9.744], [0.107, 3.94, 6.458], [7.954, 8.522, 6.319], [10.096, 2.412, 6.07], [6.145, 6.728, 12.374], [4.116, 9.666, 18.857], [-0.157, 1.354, 16.207], [1.775, 4.818, 22.853], [8.494, 1.317, 24.235], [2.074, 1.315, 16.83], [4.493, 8.323, 22.66], [3.248, 1.32, 24.245], [5.909, 3.069, 23.135], [8.488, 9.828, 20.311], [2.001, 9.633, 19.317], [1.612, 3.071, 19.43], [9.745, 4.822, 22.649], [3.154, 2.913, 20.736], [9.744, 1.32, 22.653], [4.544, 3.073, 24.611], [5.71, 10.148, 21.054], [4.494, 1.323, 22.657], [0.661, 6.57, 23.135], [7.89, 2.086, 20.275], [7.798, 6.137, 17.446], [8.163, 2.792, 17.51], [9.743, 8.321, 22.65], [1.774, 8.322, 22.855], [0.506, 8.105, 19.014], [9.792, 3.072, 24.609], [7.352, 10.07, 24.659], [7.351, 6.565, 24.664], [5.872, 10.01, 17.872], [5.909, 10.07, 23.137], [0.149, 3.198, 20.867], [3.15, 10.032, 21.032], [2.101, 3.07, 24.67], [6.819, 6.331, 19.16], [6.727, 3.021, 19.056], [2.433, 5.01, 19.672], [2.102, 10.07, 24.67], [0.528, 10.037, 20.917], [3.246, 8.32, 24.247], [7.023, 1.319, 22.843], [4.494, 4.827, 22.659], [1.774, 1.32, 22.857], [6.15, 8.252, 18.942], [0.661, 3.069, 23.138], [5.599, 3.094, 20.943], [9.717, 8.337, 20.557], [5.425, 6.519, 20.913], [9.793, 10.066, 24.609], [8.498, 8.316, 24.236], [9.394, 1.019, 20.613], [7.35, 3.067, 24.658], [4.262, 1.124, 20.474], [4.651, 8.516, 20.513], [0.66, 10.069, 23.138], [9.59, 5.042, 20.54], [7.024, 4.82, 22.845], [9.583, 4.706, 15.796], [5.428, 4.754, 18.898], [7.947, 10.635, 17.503], [7.02, 8.318, 22.851], [3.246, 4.819, 24.246], [9.792, 6.567, 24.606], [8.497, 4.817, 24.234], [2.146, 6.579, 17.483], [2.505, 1.236, 19.03], [4.543, 6.57, 24.621], [5.553, 1.369, 18.811], [2.1, 6.57, 24.666], [4.289, 4.648, 20.57], [2.846, 7.633, 19.82], [0.408, 6.532, 21.061], [4.545, 10.072, 24.616], [5.906, 6.567, 23.142], [1.026, 3.788, 15.305], [1.347, 8.323, 15.685], [10.101, 7.163, 16.422], [8.382, 6.86, 20.376], [4.888, 0.859, 14.146], [1.678, 3.157, 17.49], [1.596, 9.975, 17.394], [5.764, 9.181, 16.029], [4.46, 10.051, 15.274], [4.102, 10.98, 16.68], [10.247, 1.442, 18.816], [4.939, 5.751, 12.859], [6.565, 2.103, 12.675], [8.683, 2.505, 12.786], [1.635, 6.575, 18.983], [7.664, 3.508, 14.911], [-0.046, 5.358, 18.661], [7.835, 4.587, 19.779], [9.467, 5.789, 17.019], [9.141, 1.373, 17.404]]}, "run_times": ["melt and quench of 2 cells with the learned potential PET-MAD, 64 runs (164 atoms): 2,254 to 5,257 s each on 4 vCPUs (AMD EPYC, Intel Xeon).", "r²SCAN relaxation, 126 runs (164 atoms): 85 to 1,202 s each on 16 vCPUs (AMD EPYC, Intel Xeon).", "HSE06 single point, 4 runs (164 atoms): 884 to 1,703 s each on 16 vCPUs (Intel Xeon)."]}